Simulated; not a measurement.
{"material": "amorphous Hf₈₉Al₁₁ oxynitride with 5% N", "family": "amorphous high-κ oxides", "design": {"base": "Hf", "second": "Al", "second_percent": 11, "third": null, "third_percent": 0, "fourth": null, "fourth_percent": 0, "nitrogen": 5}, "nominal_atomic_percent": {"Al": 3.8, "Hf": 30.72, "N": 3.27, "O": 62.21}, "method": "One cell of this glass, which learned potentials quenched from the melt and DFT then relaxed. One cell's values scatter about the glass's. Springs kept the hot anions from pairing. So fast a quench leaves more disorder than a real glass has, and the composition may really crystallise or unmix. VASP then calculated the cells in r²SCAN+rVV10 at one k-point, without spin. A learned potential proposes how the ions follow a strain or a field, and directions in which it slides are pinned. That can leave one cell's modulus a fifth too high. The moduli are Voigt's averages, an upper bound. Neighbours are counted within 1.32 times the cation's usual distance to its three nearest anions, and their means are over the cations. The mean bond length averages each kind of bond's median. The formation energy is from the elements' crystals and molecules, with no correction. The electrons' responses are plain r²SCAN's. The spectrum is of independent electrons on a finer mesh, with the empty bands raised by HSE06's shift. Tauc's line is fitted where α is 30,000 to 200,000 per cm, and no gap is given where it ends well below the cells' lowest transitions. The index is at 633 nm, from ε∞ in a finite field, with that spectrum's dispersion.", "check_against_measurements": {"summary": "Against measurements on dense films and bulk glasses of oxides and oxynitrides, this method's mean error, and its root-mean-square error in a change, were: density 1% low and 5% (45 cases); Young's modulus 18% low and 21% (29 cases); index 1% high and 3% (34 cases); dielectric constant κ 3% low and 37% (76 cases); Tauc gap 13% low and 23% (31 cases, and 1 with no value). Over amorphous materials of all sorts, they were 1% high and 2% for 50 bond lengths, and 1% high and 13% for 53 coordination numbers. No formation energy or thermal conductivity was compared.", "properties": {"density": {"bar": "met", "least_change_taken_as_resolved": "12%"}, "Young's modulus": {"bar": "missed, with an error in a change of 21% (23% among films), against a bar of 11% and 64% for predicting no change", "least_change_taken_as_resolved": "26%"}, "refractive index": {"bar": "missed, with an error in a change of 4.1% among films, against a bar of 3.5% and 19% for predicting no change", "least_change_taken_as_resolved": "7%"}, "dielectric constant κ": {"bar": "missed, with an error in a change of 37% (45% among films), against a bar of 15% and 90% for predicting no change", "least_change_taken_as_resolved": "57%"}, "Tauc gap": {"bar": "missed, with an error in a change of 23%, against a bar of 9% and 39% for predicting no change", "least_change_taken_as_resolved": "26%"}, "mean bond length": {"bar": "missed, with an error in a change of 2.7% among films, against a bar of 2% and 22% for predicting no change", "least_change_taken_as_resolved": "4%"}, "mean coordination number": {"bar": "missed, with an error in a change of 13% (15% among films), against a bar of 10% and 69% for predicting no change", "least_change_taken_as_resolved": "17%"}}}, "atoms_in_the_cell": {"Al": 3, "Hf": 31, "N": 3, "O": 62}, "density_g_per_cm3": 9.197, "youngs_modulus_gpa": 180.806, "mean_coordination": 6.441, "mean_bond_length_angstrom": 2.093, "formation_energy_ev_per_atom": -3.584, "static_dielectric_constant": 18.064, "refractive_index": 2.105, "tauc_gap_ev": 4.64, "bulk_modulus_gpa": 159.143, "shear_modulus_gpa": 68.976, "electronic_dielectric_constant": 4.29, "hse06_gap_between_levels_at_gamma_ev": 4.815, "failures": [], "structure_from_the_learned_potential": {"cubic_cell_side_angstrom": 10.648, "positions_angstrom": {"Al": [[6.426, 4.397, 2.285], [7.281, 6.935, 8.56], [1.083, 8.68, 6.703]], "Hf": [[1.989, 7.371, 1.144], [8.653, 2.173, 8.692], [9.812, 5.234, 6.487], [9.712, 0.474, 5.167], [3.124, 3.457, 0.924], [3.394, 5.733, 3.559], [0.35, 7.473, 3.879], [10.476, 2.585, 0.738], [1.633, 3.112, 4.351], [6.312, 5.911, 5.211], [4.202, 8.561, 8.406], [3.379, 0.826, 6.753], [7.298, 9.663, 10.068], [7.256, 2.872, 6.058], [9.188, 3.589, 3.521], [8.634, 8.061, 6.112], [6.547, 10.409, 6.768], [1.293, 0.148, 9.482], [7.911, 5.042, 0.118], [7.68, 9.192, 3.248], [2.729, 5.976, 6.853], [3.484, 8.668, 4.981], [5.151, 3.97, 8.244], [4.7, 9.256, 1.992], [1.582, 3.291, 8.646], [4.705, 1.585, 3.59], [4.465, 0.948, 9.872], [10.153, 9.653, 1.501], [7.053, 1.468, 1.497], [4.826, 6.21, 10.483], [10.486, 7.794, 9.338]], "N": [[3.251, 10.252, 9.016], [4.762, 9.353, 6.571], [1.812, 7.429, 5.351]], "O": [[1.316, 3.855, 0.021], [5.68, 4.265, 6.309], [1.107, 9.032, 10.625], [6.034, 7.903, 9.55], [8.02, 10.16, 1.39], [8.516, 2.066, 4.651], [8.262, 4.83, 2.2], [8.689, 6.6, 9.647], [0.387, 9.582, 8.165], [2.556, 4.759, 5.143], [6.501, 5.355, 9.212], [3.306, 1.946, 5.073], [4.379, 1.743, 1.405], [8.857, 2.216, 1.94], [7.163, 7.623, 4.668], [9.159, 3.635, 10.161], [10.209, 7.229, 7.373], [7.741, 8.739, 7.863], [9.569, 6.594, 4.974], [4.343, 4.161, 10.165], [1.396, 6.156, 2.797], [10.641, 1.883, 9.264], [3.643, 7.743, 3.056], [2.647, 1.926, 10.137], [6.193, 0.215, 2.993], [0.443, 0.695, 0.795], [0.475, 3.204, 2.597], [3.817, 8.032, 0.346], [3.164, 4.115, 7.718], [8.985, 3.569, 7.178], [5.416, 5.266, 3.501], [7.804, 1.056, 10.14], [6.242, 5.819, 1.107], [2.244, 9.949, 6.024], [4.275, 6.347, 8.353], [6.254, 8.25, 2.238], [5.82, 1.329, 5.678], [8.393, 0.965, 7.042], [2.33, 7.803, 7.849], [1.129, 8.759, 2.467], [4.338, 6.669, 5.47], [6.815, 2.813, 8.131], [0.854, 6.524, 10.452], [7.858, 9.848, 5.268], [9.248, 9.058, 10.303], [5.601, 10.349, 0.465], [0.861, 4.912, 7.554], [10.589, 4.194, 4.913], [3.234, 3.506, 2.974], [6.679, 3.361, 0.719], [7.68, 6.304, 6.921], [1.779, 1.559, 7.635], [10.342, 9.126, 5.54], [6.29, 2.794, 3.144], [7.842, 4.514, 4.895], [0.651, 1.549, 5.027], [3.866, 10.25, 3.622], [9.554, 10.531, 3.311], [5.998, 10.526, 8.696], [3.392, 5.617, 1.312], [4.471, 1.976, 8.144], [9.28, 8.076, 2.653]]}}, "structure_relaxed_by_dft": {"cubic_cell_side_angstrom": 10.628, "positions_angstrom": {"Al": [[6.421, 4.379, 2.276], [7.276, 6.917, 8.541], [1.084, 8.657, 6.689]], "Hf": [[1.992, 7.367, 1.149], [8.635, 2.167, 8.672], [9.785, 5.225, 6.475], [9.681, 0.471, 5.166], [3.112, 3.454, 0.924], [3.386, 5.723, 3.553], [0.339, 7.447, 3.868], [10.441, 2.591, 0.734], [1.632, 3.112, 4.34], [6.293, 5.898, 5.19], [4.217, 8.556, 8.423], [3.379, 0.824, 6.737], [7.288, 9.628, 10.059], [7.232, 2.872, 6.044], [9.174, 3.563, 3.517], [8.618, 8.046, 6.094], [6.528, 10.386, 6.754], [1.292, 0.161, 9.459], [7.914, 5.068, 0.133], [7.66, 9.171, 3.233], [2.721, 5.961, 6.848], [3.471, 8.656, 4.971], [5.149, 3.971, 8.234], [4.686, 9.255, 1.978], [1.576, 3.29, 8.629], [4.693, 1.582, 3.593], [4.466, 0.96, 9.85], [10.142, 9.644, 1.497], [7.025, 1.459, 1.484], [4.818, 6.195, 10.467], [10.487, 7.785, 9.312]], "N": [[3.245, 10.243, 9.006], [4.748, 9.329, 6.552], [1.803, 7.401, 5.342]], "O": [[1.316, 3.851, 0.019], [5.664, 4.262, 6.296], [1.121, 9.015, 10.613], [6.041, 7.869, 9.552], [8.006, 10.133, 1.375], [8.49, 2.056, 4.651], [8.261, 4.815, 2.2], [8.687, 6.607, 9.623], [0.395, 9.564, 8.142], [2.56, 4.749, 5.141], [6.507, 5.344, 9.199], [3.285, 1.943, 5.054], [4.366, 1.731, 1.415], [8.835, 2.202, 1.938], [7.143, 7.611, 4.648], [9.114, 3.628, 10.141], [10.199, 7.22, 7.348], [7.717, 8.708, 7.846], [9.534, 6.573, 4.961], [4.344, 4.144, 10.151], [1.397, 6.133, 2.796], [10.615, 1.893, 9.249], [3.623, 7.73, 3.03], [2.642, 1.921, 10.118], [6.181, 0.201, 2.991], [0.434, 0.704, 0.787], [0.481, 3.191, 2.589], [3.813, 8.027, 0.321], [3.161, 4.105, 7.712], [8.962, 3.552, 7.154], [5.41, 5.254, 3.483], [7.762, 1.046, 10.1], [6.235, 5.801, 1.108], [2.234, 9.933, 6.019], [4.28, 6.326, 8.345], [6.236, 8.236, 2.196], [5.794, 1.327, 5.671], [8.379, 0.95, 7.029], [2.336, 7.795, 7.842], [1.126, 8.748, 2.474], [4.333, 6.661, 5.451], [6.8, 2.807, 8.119], [0.842, 6.506, 10.454], [7.833, 9.825, 5.255], [9.251, 9.06, 10.271], [5.598, 10.343, 0.468], [0.858, 4.91, 7.538], [10.57, 4.186, 4.909], [3.229, 3.513, 2.971], [6.668, 3.349, 0.72], [7.67, 6.28, 6.903], [1.775, 1.553, 7.631], [10.32, 9.103, 5.524], [6.286, 2.784, 3.146], [7.824, 4.504, 4.879], [0.634, 1.547, 5.008], [3.862, 10.238, 3.626], [9.513, 10.502, 3.304], [5.948, 10.448, 8.681], [3.385, 5.61, 1.305], [4.472, 1.974, 8.115], [9.259, 8.057, 2.637]]}}, "run_times": ["melt and quench on the learned potential PET-MAD-S 1.6 (with VASP's single points, to correct its pressure), 6 runs (99 to 101 atoms): 5,565 to 7,073 s each on 4 vCPUs (AMD EPYC).", "r²SCAN+rVV10 relaxation in VASP, 6 runs (99 to 101 atoms): 239 to 657 s each on 16 vCPUs (AMD EPYC, Intel Xeon).", "r²SCAN response to a field in VASP, 4 runs (99 to 101 atoms): 808 to 1,620 s each on 16 vCPUs (AMD EPYC, Intel Xeon).", "r²SCAN+rVV10 force constants in VASP, 4 runs (99 to 101 atoms): 675 to 919 s each on 16 vCPUs (AMD EPYC).", "r²SCAN+rVV10 elastic constants in VASP, 6 runs (99 to 101 atoms): 768 to 1,362 s each on 16 vCPUs (AMD EPYC).", "HSE06 levels in VASP, 4 runs (99 to 101 atoms): 168 to 350 s each on 16 vCPUs (AMD EPYC, Intel Xeon).", "r²SCAN optical spectrum in VASP, 4 runs (99 to 101 atoms): 469 to 794 s each on 16 vCPUs (AMD EPYC)."]}